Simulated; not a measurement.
{"material": "amorphous Si₆₂Al₂₀La₁₈ oxide", "family": "silicate glasses and oxynitrides", "design": {"base": "Si", "second": "Al", "second_percent": 20, "third": "La", "third_percent": 18, "fourth": null, "fourth_percent": 0, "nitrogen": 0}, "nominal_atomic_percent": {"Al": 7.12, "La": 6.41, "O": 64.41, "Si": 22.06}, "method": "One cell of this glass, which learned potentials quenched from the melt and DFT then relaxed. One cell's values scatter about the glass's. Springs kept the hot anions from pairing. So fast a quench leaves more disorder than a real glass has, and the composition may really crystallise or unmix. VASP then calculated the cells in r²SCAN+rVV10 at one k-point, without spin. A cell counts as relaxed if no force is over 0.15 eV/Å. A learned potential proposes how the ions follow a strain or a field, and directions in which it slides are pinned. That can leave one cell's modulus a fifth too high. The moduli are Voigt's averages, an upper bound. Neighbours are counted within 1.32 times the cation's usual distance to its three nearest anions, and their means are over the cations. The mean bond length averages each kind of bond's median. The formation energy is from the elements' crystals and molecules, whose runs had their own cutoff and k-meshes, with no correction. The electrons' responses are plain r²SCAN's. The spectrum is of independent electrons on a finer mesh, with the empty bands raised by HSE06's shift. Tauc's line is fitted where α is 30,000 to 200,000 per cm, and no gap is given where it ends well below the cells' lowest transitions. The index is at 633 nm, from ε∞ in a finite field, with that spectrum's dispersion.", "check_against_measurements": {"summary": "Against measurements on dense films and bulk glasses of oxides and oxynitrides, this method's mean error, and its root-mean-square error in a change, were: density 1% low and 5% (45 cases); Young's modulus 18% low and 21% (29 cases); index 1% high and 3% (34 cases); dielectric constant κ 3% low and 37% (76 cases); Tauc gap 13% low and 23% (31 cases, and 1 with no value). Over amorphous materials of all sorts, they were 1% high and 2% for 50 bond lengths, and 1% high and 13% for 53 coordination numbers. No formation energy or thermal conductivity was compared.", "properties": {"density": {"bar": "met", "least_change_taken_as_resolved": "12%"}, "Young's modulus": {"bar": "missed, with an error in a change of 21% (23% among films), against a bar of 11% and 64% for predicting no change", "least_change_taken_as_resolved": "26%"}, "refractive index": {"bar": "missed, with an error in a change of 4.1% among films, against a bar of 3.5% and 19% for predicting no change", "least_change_taken_as_resolved": "7%"}, "dielectric constant κ": {"bar": "missed, with an error in a change of 37% (45% among films), against a bar of 15% and 90% for predicting no change", "least_change_taken_as_resolved": "45%"}, "Tauc gap": {"bar": "missed, with an error in a change of 23%, against a bar of 9% and 39% for predicting no change", "least_change_taken_as_resolved": "26%"}, "mean bond length": {"bar": "missed, with an error in a change of 2.7% among films, against a bar of 2% and 22% for predicting no change", "least_change_taken_as_resolved": "4%"}, "mean coordination number": {"bar": "missed, with an error in a change of 13% (15% among films), against a bar of 10% and 69% for predicting no change", "least_change_taken_as_resolved": "17%"}}}, "atoms_in_the_cell": {"Al": 7, "La": 7, "O": 67, "Si": 23}, "density_g_per_cm3": 3.496, "youngs_modulus_gpa": 83.401, "mean_coordination": 4.622, "mean_bond_length_angstrom": 1.918, "formation_energy_ev_per_atom": -3.16, "static_dielectric_constant": 9.107, "refractive_index": 1.666, "tauc_gap_ev": 6.484, "bulk_modulus_gpa": 59.361, "shear_modulus_gpa": 32.943, "electronic_dielectric_constant": 2.738, "hse06_gap_between_levels_at_gamma_ev": 5.968, "failures": [], "structure_from_the_learned_potential": {"cubic_cell_side_angstrom": 11.117, "positions_angstrom": {"Al": [[1.585, 4.873, 9.355], [6.072, 6.843, 6.739], [2.931, 6.446, 7.137], [7.1, 3.934, 4.689], [9.706, 5.102, 5.942], [5.901, 6.685, 1.218], [0.998, 1.52, 4.487]], "La": [[6.567, 0.919, 1.289], [6.091, 4.254, 10.232], [9.567, 1.872, 6.757], [8.717, 8.934, 7.606], [3.918, 3.106, 3.62], [1.471, 9.815, 7.403], [9.744, 1.798, 10.723]], "O": [[0.127, 4.271, 6.026], [2.67, 4.49, 10.634], [7.079, 7.263, 0.088], [2.791, 5.015, 6.058], [0.34, 6.109, 3.061], [4.898, 2.587, 0.212], [6.497, 5.185, 7.248], [1.595, 2.562, 3.192], [7.062, 2.481, 7.543], [9.552, 5.789, 7.552], [5.004, 0.359, 5.753], [0.3, 8.314, 4.678], [3.457, 4.596, 2.112], [9.37, 6.209, 4.356], [2.632, 1.861, 9.779], [0.563, 1.158, 8.02], [5.476, 7.88, 2.38], [1.821, 3.457, 7.991], [9.265, 8.136, 10.221], [6.861, 5.601, 4.257], [6.451, 8.266, 7.945], [11.038, 4.894, 9.749], [0.331, 2.823, 0.694], [6.255, 9.931, 4.0], [0.356, 0.66, 2.153], [9.919, 10.245, 3.518], [4.946, 7.29, 5.406], [2.398, 10.128, 9.442], [10.159, 10.053, 6.155], [10.323, 1.573, 4.316], [9.219, 4.403, 2.532], [4.463, 6.945, 7.935], [1.098, 10.903, 4.897], [8.599, 3.784, 5.58], [5.641, 3.398, 5.561], [8.589, 5.564, 10.044], [2.232, 6.669, 0.908], [5.545, 0.477, 8.35], [4.681, 0.813, 3.228], [6.967, 3.087, 3.136], [7.673, 7.39, 5.963], [9.357, 3.319, 8.651], [1.033, 8.537, 2.29], [10.809, 9.121, 8.579], [7.814, 3.127, 0.597], [4.205, 9.612, 7.455], [2.572, 7.937, 6.25], [4.323, 0.15, 10.942], [3.739, 9.569, 4.469], [7.035, 9.891, 1.518], [4.859, 3.504, 8.35], [8.874, 1.118, 1.963], [7.854, 8.005, 3.336], [3.061, 0.868, 7.423], [2.662, 7.199, 3.857], [0.644, 8.396, 10.883], [1.968, 2.496, 5.615], [4.688, 8.862, 9.927], [2.996, 9.208, 0.744], [7.33, 1.327, 10.031], [10.16, 10.652, 10.63], [6.754, 5.18, 1.577], [4.669, 5.949, 0.205], [1.819, 6.244, 8.379], [8.18, 0.206, 7.778], [2.696, 1.61, 1.211], [9.449, 6.67, 1.363]], "Si": [[7.725, 3.965, 1.961], [10.558, 9.186, 10.188], [6.637, 8.952, 2.733], [1.754, 8.199, 0.89], [4.919, 8.45, 8.407], [1.664, 3.912, 6.356], [3.633, 1.647, 11.019], [10.023, 0.645, 2.933], [7.023, 1.109, 8.49], [3.213, 5.389, 0.73], [8.611, 6.901, 11.049], [4.88, 10.734, 4.29], [4.48, 0.094, 7.239], [10.913, 9.879, 4.74], [3.547, 9.886, 10.511], [2.011, 1.798, 8.311], [1.209, 1.997, 1.704], [1.113, 7.497, 3.507], [3.589, 8.013, 4.944], [9.669, 4.903, 8.939], [7.804, 6.866, 4.454], [5.906, 3.663, 7.166], [9.9, 5.86, 2.704]]}}, "structure_relaxed_by_dft": {"cubic_cell_side_angstrom": 11.1, "positions_angstrom": {"Al": [[1.578, 4.859, 9.354], [6.061, 6.828, 6.737], [2.929, 6.43, 7.136], [7.09, 3.906, 4.675], [9.69, 5.083, 5.925], [5.878, 6.683, 1.215], [1.008, 1.516, 4.48]], "La": [[6.555, 0.912, 1.264], [6.082, 4.286, 10.192], [9.55, 1.833, 6.734], [8.716, 8.886, 7.581], [3.93, 3.104, 3.608], [1.473, 9.802, 7.385], [9.741, 1.809, 10.707]], "O": [[0.131, 4.27, 6.008], [2.655, 4.467, 10.636], [7.053, 7.256, 0.081], [2.796, 5.005, 6.058], [0.342, 6.088, 3.055], [4.9, 2.603, 0.19], [6.483, 5.176, 7.264], [1.597, 2.58, 3.202], [7.032, 2.478, 7.568], [9.537, 5.789, 7.531], [5.008, 0.363, 5.748], [0.291, 8.291, 4.689], [3.481, 4.611, 2.117], [9.355, 6.181, 4.345], [2.613, 1.851, 9.769], [0.549, 1.159, 8.003], [5.462, 7.872, 2.388], [1.807, 3.456, 7.987], [9.247, 8.135, 10.209], [6.847, 5.572, 4.241], [6.45, 8.256, 7.932], [11.014, 4.893, 9.739], [0.332, 2.856, 0.707], [6.261, 9.929, 3.995], [0.375, 0.672, 2.144], [9.913, 10.219, 3.489], [4.952, 7.273, 5.393], [2.398, 10.113, 9.43], [10.139, 10.065, 6.139], [10.315, 1.562, 4.302], [9.198, 4.381, 2.52], [4.46, 6.939, 7.929], [1.109, 10.879, 4.882], [8.585, 3.761, 5.572], [5.631, 3.386, 5.557], [8.563, 5.56, 10.015], [2.22, 6.657, 0.921], [5.521, 0.476, 8.36], [4.669, 0.815, 3.217], [6.934, 3.076, 3.113], [7.66, 7.354, 5.955], [9.342, 3.314, 8.623], [1.021, 8.529, 2.3], [10.798, 9.103, 8.566], [7.797, 3.137, 0.566], [4.199, 9.596, 7.437], [2.579, 7.919, 6.244], [4.312, 0.161, 10.942], [3.738, 9.557, 4.457], [7.032, 9.868, 1.506], [4.811, 3.504, 8.331], [8.864, 1.124, 1.948], [7.847, 7.989, 3.335], [3.049, 0.871, 7.408], [2.659, 7.187, 3.852], [0.641, 8.374, 10.871], [1.96, 2.478, 5.628], [4.695, 8.863, 9.921], [2.992, 9.195, 0.756], [7.337, 1.278, 10.033], [10.177, 10.651, 10.622], [6.74, 5.184, 1.565], [4.653, 5.955, 0.191], [1.832, 6.231, 8.39], [8.151, 0.187, 7.754], [2.706, 1.643, 1.222], [9.426, 6.652, 1.353]], "Si": [[7.702, 3.958, 1.942], [10.546, 9.177, 10.178], [6.634, 8.939, 2.728], [1.746, 8.188, 0.9], [4.919, 8.446, 8.4], [1.663, 3.904, 6.349], [3.628, 1.663, 11.002], [10.018, 0.642, 2.912], [7.009, 1.091, 8.491], [3.207, 5.385, 0.73], [8.589, 6.895, 11.027], [4.878, 10.723, 4.284], [4.47, 0.098, 7.233], [10.897, 9.864, 4.726], [3.543, 9.875, 10.506], [2.0, 1.799, 8.298], [1.215, 2.024, 1.708], [1.107, 7.479, 3.51], [3.592, 7.999, 4.934], [9.651, 4.897, 8.917], [7.787, 6.839, 4.441], [5.882, 3.654, 7.164], [9.886, 5.837, 2.69]]}}, "run_times": ["melt and quench on the learned potential PET-MAD-S 1.6 (with VASP's single points, to correct its pressure), 6 runs (101 to 104 atoms): 6,516 to 7,006 s each on 4 vCPUs (AMD EPYC).", "r²SCAN+rVV10 relaxation in VASP, 6 runs (101 to 104 atoms): 423 to 1,657 s each on 16 vCPUs (AMD EPYC).", "r²SCAN response to a field in VASP, 4 runs (101 to 104 atoms): 1,381 to 2,309 s each on 16 vCPUs (AMD EPYC, Intel Xeon).", "r²SCAN+rVV10 force constants in VASP, 4 runs (101 to 104 atoms): 502 to 904 s each on 16 vCPUs (AMD EPYC, Intel Xeon).", "r²SCAN+rVV10 elastic constants in VASP, 5 runs (101 to 104 atoms): 1,142 to 3,051 s each on 16 vCPUs (AMD EPYC, Intel Xeon).", "HSE06 levels in VASP, 4 runs (101 to 104 atoms): 128 to 234 s each on 16 vCPUs (Intel Xeon).", "r²SCAN optical spectrum in VASP, 4 runs (101 to 104 atoms): 752 to 837 s each on 16 vCPUs (AMD EPYC, Intel Xeon).", "r²SCAN+rVV10 elastic constants in VASP, with no result: 2,755 s on 16 vCPUs (AMD EPYC)."]}